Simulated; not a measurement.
{"formula": "Ba2Sr3Mg4", "space_group": "P-3m1", "property": "magnetic moments under pressure", "method": {"name": "r²SCAN, from cells of slightly less and more volume with the shape and atoms relaxed, at 0 K", "program": "dft", "known_error": "In our tests of r²SCAN on three strongly magnetic metals, the net moment's fall with pressure was within 12% of the measured one in two of them, but three times too small in YFe₂, and in 29 crystals whose d ln m/d ln V was 1 or more, another meta-GGA found no magnetic order in half, and typically differed by a factor of two in the rest."}, "caution": "The crystal's structure or ground state is in some doubt; see the notes after the results.", "structure": {"cell": {"a": 6.134, "c": 11.464}, "sites": [["Ba", "2d", "1/3", "2/3", 0.2113], ["Sr", "1a", 0, 0, 0], ["Sr", "2d", "1/3", "2/3", 0.5843], ["Mg", "2c", 0, 0, 0.3616], ["Mg", "2d", "1/3", "2/3", 0.9029]], "relaxed_in": "r²SCAN", "starting_structure": "a calculated one from the Alexandria database"}, "values": {"log_moment_slope_with_log_volume": -0.56, "hydrostatic_bulk_modulus_GPa": 16.4}, "ground_state": {"method": "r²SCAN", "program": "dft", "energy_above_hull_meV_per_atom": 69, "magnetic_order": "ferromagnetic", "kind_of_order_is_decided_in_this_method": false}, "notes_on_the_results": {"notes": ["With 2% less and more volume (steps of 0.02 in ln V), and the shape and atoms relaxed, in the same magnetic order, the pressure changes by +0.34 and −0.32 GPa, which is a bulk modulus of 16.4 GPa. Each 1% of volume changes a by 0.30% and c by 0.39%.", "The integral of the spin density's size, which is 0.12 μB per atom, changes by +0.87% when squeezed and by −1.39% when stretched, so d ln m/d ln V is −0.56. The net moment changes by −0.014 and +0.011 μB per formula unit.", "The remaining notes are on the crystal's structure and ground state.", "The magnetic order is undecided, since a rougher run with opposed spins, which are slight within the atomic spheres, ended near or below parallel spins and wasn't followed up. DFT often gives a metal weak moments that the real one lacks, so this one's may not be real."]}, "run_times": {"this_property": ["r²SCAN relaxation in a fixed cell, 5 runs (9 atoms, 288 k-points, spin-polarised): from 14 s (1 step) to 52 s (3 steps) on 16 vCPUs, summing to 2.8 min."]}}